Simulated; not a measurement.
{"step": "BC* → B* + C*", "face": "NiSi(111)", "about": "Part of a survey of atoms and small clusters of C, B, Si and P, some with N or O, which a precursor or co-reactant might leave in the thermal atomic layer deposition of NiSi on itself. The slab was cut from the crystal at rev-vdW-DF2's lattice (a = 5.156, b = 3.364, c = 5.600 Å), and is 8.2 Å thick, with its lowest 57% of atoms held and Ni and Si outermost. In rev-vdW-DF2 it had the lowest surface energy, by only 1 to 3%, of 39 endings of 9 low-index faces that aren't polar, each in its smallest cell, at chemical potentials midway between those of the film's equilibria with its two neighbouring solids. In rev-vdW-DF2's tests of this slab with Cl, CO and an adatom, a finer k-mesh than the energies' moved an energy of adsorption by up to 0.01 eV (0.8%), a wider cell (where the site was the same) by 0.009 eV (0.7%), and more held layers by 0.03 eV (2.3%), where the percentages are of those energies' mean size.", "method": "Plane-wave PAW DFT in our DFT code. rev-vdW-DF2 made the structures and vibrations, from starts that learned potentials proposed, and r²SCAN+rVV10, optB88-vdW and RPBE are single points on those structures. optB88-vdW is close kin to rev-vdW-DF2, so their agreement shows little, and RPBE has no dispersion, so it binds large fragments too weakly. A star marks what is adsorbed. Each fragment is alone in its cell on a clean face, where a film that grows is crowded and rough. Energies are electronic, with no zero-point energy unless they say so. The slab is Ni42Si48, with its lowest 51 atoms held, in a cell of 1.16 nm² by 22.5 Å, with a dipole correction. Its k-mesh is 2×2 shifted for structures and 3×3 shifted for energies, which are extrapolated from a Gaussian smearing of 0.2 eV. Each energy had a search for lower electronic states. rev-vdW-DF2's also tested for a magnet, and the other methods have spin only where it found one. Wavenumbers are with the slab held still, so by the reduced mass the stretch of a bond to one of its atoms is too low, by up to about half where that atom is much the lighter. Reactants and products are each at their lowest found, and apart, from runs that aren't among those timed here. Atoms count as bonded within 1.22 times the sum of their covalent radii plus 0.1 Å, and hollows of different stacking aren't told apart.", "search": "The learned potential PET-MAD began 18 scans and 40 guesses with the bonds half made, and refined the lowest, which it also tried at 24 other places. Another learned potential climbed from 32 copies of the lowest tops. DFT tried 2 of the lowest paths, and a lower one may exist. Moves between sites and conformers are taken to be faster than the step. One calculator jumped between all these structures, which is the likely cause of any warning on its trajectory's energy.", "known_errors": ["Against 15 barriers of small molecules on Ru, Rh, Ir and NiAl, derived from measurements (three are those of functionals that match molecular beams, one of them RPBE), the mean absolute error was 0.41 eV (46% of the mean size) in rev-vdW-DF2, 0.50 (55%) in r²SCAN+rVV10, 0.35 (39%) in optB88-vdW and 0.16 (18%) in RPBE. On average rev-vdW-DF2 put the 7 from the gas 0.56 eV (77%) too low, the 5 splittings on the surface 0.29 eV (31%) too low and the 3 recombinations 0.28 eV (22%) too high. In rev-vdW-DF2, 29 differences between them of over 0.2 eV (0.87 on average) were 58% off, and 86% had the right sign. So rev-vdW-DF2 missed our pass mark (0.2 eV and 25%, with differences under 50% off and 85% right in sign). RPBE met it. Trends between faces are barely tested. No measured case had a halogen, a precursor or a large ligand, or was on Mo or a silicide.", "No measured case had B, Si, P, a bare cluster or a C–C scission, and the error in an energy of formation grows with each atom.", "A random 162 steps were searched again on PET-MAD alone, about three times as hard and from another seed. In rev-vdW-DF2 its top was over 0.1 eV lower (about 14% of a typical barrier) in 24, and that much higher in 11. Only 10 of the lower ones were converged saddles that lead to the products, and those were at most 0.5 eV lower.", "As a test of the program alone, VASP made r²SCAN+rVV10 single points on the same structures for 1099 steps of smaller fragments without spin. Its barriers differed from our DFT code's by a mean 0.004 eV (0.6% of their mean size), and by at most 0.03."], "outcome": "The top is a saddle that was converged on DFT's forces, with a negative curvature along its mode. DFT relaxations from its two sides gave the structures before and after it. Those could stop at 0.05 eV/Å, so either may be a shelf and no true minimum.", "top_above_the_reactants_eV": {"rev-vdW-DF2": 1.29, "r²SCAN+rVV10": 1.36, "optB88-vdW": 1.38, "RPBE": 1.2, "range": "0.18 eV, 14% of their mean size (0.09 eV without RPBE)"}, "reaction_energy_eV": {"rev-vdW-DF2": 0.13, "r²SCAN+rVV10": -0.04, "optB88-vdW": 0.19, "RPBE": 0.03, "range": "0.23 eV, of values near zero (0.23 eV without RPBE)", "signs": "differ"}, "rates": {"about": "By transition-state theory, at kT/h over the highest in free energy of the top and the two sides, with no tunnelling, diffusion or count of equivalent paths. Where two fragments meet, a constant is per site, and is to be multiplied by both coverages. The adsorbate's atoms vibrate harmonically on a rigid slab, with imaginary modes and those under 50 cm⁻¹ raised to that, which understates the entropy of what is loosely bound.", "°C": [200, 300, 400], "forward": {"rev-vdW-DF2_zero_point_change_to_the_top_eV": -0.06, "rev-vdW-DF2_prefactor_over_the_top_at_300_°C_per_s": "8.9e+12", "log10_rate_constant_per_s": {"rev-vdW-DF2": [-0.2, 2.1, 3.8], "r²SCAN+rVV10": [-1.0, 1.5, 3.2], "optB88-vdW": [-1.2, 1.4, 3.1], "RPBE": [0.7, 2.9, 4.4], "range": [1.9, 1.5, 1.3], "range_without_RPBE": [1.0, 0.7, 0.7]}}, "backward": {"rev-vdW-DF2_zero_point_change_to_the_top_eV": -0.03, "rev-vdW-DF2_prefactor_over_the_top_at_300_°C_per_s": "7.8e+12", "log10_rate_constant_per_s": {"rev-vdW-DF2": [0.9, 3.0, 4.5], "r²SCAN+rVV10": [-1.7, 0.9, 2.7], "optB88-vdW": [0.6, 2.8, 4.3], "RPBE": [0.8, 2.9, 4.4], "range": [2.6, 2.1, 1.8], "range_without_RPBE": [2.6, 2.1, 1.8]}}}, "in_rev-vdW-DF2": {"apart": {"BC*": "B to 1 Ni and 2 Si; C to 1 Ni and 2 Si", "B*": "B to 3 Ni and 3 Si", "C*": "C to 1 Ni and 3 Si"}, "along_the_path": {"before": {"eV_against_the_top_on_the_structures_mesh": -1.32, "parting_B1–C2_Å": 1.52, "bonded": "B to 1 Ni and 2 Si; C to 1 Ni and 2 Si"}, "top": {"eV_against_the_top_on_the_structures_mesh": 0.0, "parting_B1–C2_Å": 2.19, "bonded": "B to 3 Ni and 3 Si; C to 1 Ni and 3 Si"}, "after": {"eV_against_the_top_on_the_structures_mesh": -0.27, "parting_B1–C2_Å": 2.86, "bonded": "B to 4 Ni and 4 Si; C to 1 Ni and 3 Si"}}, "at_the_top": {"bonds_to_the_slab_Å": {"B1–Si(s)": [2.05, 2.14, 2.34], "B1–Ni(s)": [2.07, 2.08, 2.12], "C2–Si(s)": [1.88, 1.89, 2.03], "C2–Ni(s)": [2.13]}, "bader_charge_e": -2.65, "bader_charges_e": {"B1": -0.68, "C2": -1.97}, "work_function_eV": {"clean": 4.92, "with_it": 4.89}, "d_band_centre_of_the_bonded_atoms_when_clean_eV": -2.14, "largest_move_of_a_slab_atom_Å": 0.49, "wavenumbers_cm-1": "171i 369 473 508 575 632", "structure_Å": "B1 0.00 0.00 -0.56; C2 1.17 1.53 0.49; Ni(s) 1.00 -1.48 -1.61; Ni(s) 1.45 1.10 -1.57; Si(s) -0.47 2.07 -0.27; Si(s) -0.89 -1.78 -0.06; Ni(s) -2.08 0.29 -0.28; Si(s) 2.18 -0.21 0.26; Si(s) 2.56 2.62 -0.16"}}, "doubts": ["Some of these results are doubtful; see the notes after them."], "notes_on_the_results": {"doubts": ["C* moves distant atoms of the slab by up to 0.46 Å, so its energy may include a change of the face itself."]}, "run_times": ["a search for a fragment's poses with the learned potential PET-MAD (92 atoms): 159 s on 16 vCPUs (AMD EPYC).", "a search for a step's saddles with the learned potential PET-MAD (92 atoms): 696 s on 16 vCPUs (Intel Xeon).", "rev-vdW-DF2 search for a saddle and its ends in our DFT code, with the learned potential PET-MAD choosing the steps (92 atoms): 405 s on 16 vCPUs (AMD EPYC).", "rev-vdW-DF2 relaxation of a slab in our DFT code (90 atoms): 40 s on 16 vCPUs (AMD EPYC).", "rev-vdW-DF2 single point on a slab in our DFT code, with a search for lower electronic states, 3 runs (90 to 92 atoms): 17 to 349 s each on 16 vCPUs (AMD EPYC).", "r²SCAN+rVV10 single point on a slab in our DFT code, with a search for lower electronic states, 2 runs (90 to 92 atoms): 106 to 174 s each on 16 vCPUs (AMD EPYC, Intel Xeon).", "optB88-vdW single point on a slab in our DFT code, with a search for lower electronic states, 2 runs (90 to 92 atoms): 37 to 56 s each on 16 vCPUs (AMD EPYC).", "RPBE single point on a slab in our DFT code, with a search for lower electronic states, 2 runs (90 to 92 atoms): 27 to 41 s each on 16 vCPUs (AMD EPYC).", "searches for saddles and their ends with a learned potential, and not DFT (92 atoms): 29 s on one shared H100.", "rev-vdW-DF2 force constants of an adsorbate by finite differences in our DFT code (92 atoms): 268 s on 16 vCPUs (Intel Xeon)."]}